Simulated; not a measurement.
{"formula": "MnAuTe2", "space_group": "P2_1/m", "property": "band gap", "method": {"name": "HSE06, without phonons or spin–orbit coupling", "program": "dft", "known_error": "In our tests HSE06 left no gap in two magnets that are measured to have one of about 1 eV or more."}, "notes": ["The calculation keeps the crystal's symmetry, so it could miss a gap that needs orbitals or charges to order, or atoms to pair.", "The remaining notes are on the crystal's structure and ground state.", "r²SCAN+rVV10 can give a metal moments that are too large, or that the real one lacks, and can choose the wrong order."], "structure": {"cell": {"a": 6.873, "b": 4.008, "c": 8.56, "beta": 108.59}, "sites": [["Mn", "2e", 0.2441, 0.25, 0.0096], ["Au", "2e", 0.8334, 0.25, 0.495], ["Te", "2e", 0.6628, 0.25, 0.1779], ["Te", "2e", 0.8467, 0.25, 0.8019]], "relaxed_in": "r²SCAN+rVV10", "starting_structure": "a calculated one from the Alexandria database"}, "values": {"band_gap_eV": 0.0}, "ground_state": {"method": "r²SCAN+rVV10", "program": "dft", "energy_above_hull_meV_per_atom": 108, "band_gap_eV": 0.0, "band_gap_with_spin_orbit_eV": 0.0, "magnetic_order": "antiferromagnetic"}, "run_times": {"this_property": ["HSE06 single point with band energies, 2 runs (16 atoms, 40 k-points, bands at 6 k-points, spin-polarised): 67 to 75 s each on 32 vCPUs (AMD EPYC).", "PBEsol+U single point, 2 runs (16 atoms, 8 k-points, spin-polarised): 12 s each on 4 vCPUs (AMD EPYC).", "PBEsol+U search for the lowest filling of the orbitals (16 atoms, 8 k-points, spin-polarised, light settings): 16 s on 4 vCPUs (AMD EPYC).", "Together these used 78 vCPU-minutes."]}}